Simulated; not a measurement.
{"formula": "LiSrCoF6", "space_group": "P2_1/c", "property": "refractive index and optical absorption", "method": {"name": "r²SCAN+U by independent particles, moved to HSE06's gap, without excitons, local fields, phonons or spin–orbit coupling", "program": "dft", "known_error": "We have no test on magnets, and in our tests on 54 other crystals with direct gaps over 1.2 eV, it missed the refractive index measured below the gap by 3% on average."}, "notes": ["In a magnet one shift for all transitions is crude, and those within an ion's own shell, which colour many such crystals, are missing.", "The onsets share the error of HSE06's gap. In our tests on 44 magnetic insulators of 3d metals, HSE06 missed the measured gap, mostly an edge of absorption, by 0.7 eV on average, and was usually too wide.", "The remaining notes are on the crystal's structure and ground state.", "In our tests on five chlorides and bromides, the gap in r²SCAN with a U was up to 1.5 eV too narrow. We have tested no fluoride, whose gap may be several eV too narrow.", "r²SCAN+U can choose the wrong magnetic order, or give one to a crystal that really has none."], "caution": "The crystal's structure or ground state is in some doubt; see the notes after the results.", "structure": {"cell": {"a": 5.317, "b": 8.605, "c": 10.236, "beta": 93.13}, "sites": [["Li", "4e", 0.2085, 0.0793, 0.2525], ["Sr", "4e", 0.2514, 0.7, 0.501], ["Co", "4e", 0.2934, 0.0825, 0.7415], ["F", "4e", 0.0228, 0.0443, 0.863], ["F", "4e", 0.1127, 0.2334, 0.6364], ["F", "4e", 0.1376, 0.5833, 0.1529], ["F", "4e", 0.3842, 0.2439, 0.3476], ["F", "4e", 0.4081, 0.5965, 0.8547], ["F", "4e", 0.5137, 0.5358, 0.3646]], "relaxed_in": "r²SCAN+U (U = 2.3 eV on Co)", "starting_structure": "a measured one from the Crystallography Open Database"}, "values": {"refractive_index_at_long_wavelengths": 1.5, "electronic_permittivity": 2.26, "refractive_index_at_589_nm": 1.52, "refractive_index_at_589_nm_by_polarisation": {"at 40° from c": 1.5, "at 43° from a": 1.53, "along b": 1.53}, "birefringence_at_long_wavelengths": 0.025, "birefringence_at_589_nm": 0.027, "abbe_number": 40, "onset_of_direct_absorption_at_1_per_μm_eV": 4.34, "onset_above_band_gap_eV": 0.02, "onset_of_direct_absorption_at_10_per_μm_eV": 5.19, "direct_absorption_at_589_nm_per_μm": 0, "efficiency_of_an_ideal_solar_cell_0.5_μm_thick_by_direct_absorption_percent": 0.0}, "ground_state": {"method": "r²SCAN+U", "program": "dft", "energy_above_hull_meV_per_atom": 0, "magnetic_order": "antiferromagnetic", "kind_of_order_is_decided_in_this_method": false}, "notes_on_the_results": {"notes": ["Every transition is moved up by 1.62 eV, which makes the least direct gap 4.32 eV, as in HSE06. That is also its band gap.", "The transition across r²SCAN+U's least direct gap is forbidden or nearly so: its Kane energy 2|p|²/m is under 0.01 eV. No transition at that point up to 3.0 eV higher has a mean Kane energy of 1 eV.", "Some polarisation reaches 1 per μm at 4.32 eV, and at 4.57 eV all of them do, a spread of 0.25 eV. The first polarisation lies along b and the last at 26° from c, 90° apart. In between, the strongest absorption falls back to 1.4 per μm, at 4.48 eV.", "Up to 11 eV, the mean ε₂, smoothed, has peaks of 1.2 at 5.7 eV, 1.6 at 7.8 eV and 0.57 at 9.1 eV.", "The remaining notes are on the crystal's structure and ground state.", "The magnetic order is undecided, since the lowest states are too close to rank with confidence."]}, "run_times": {"this_property": ["HSE06 single point with band energies (72 atoms, 4 k-points, bands at 5 k-points, spin-polarised): 3.1 min on 32 vCPUs (AMD EPYC).", "r²SCAN+U single point with independent-particle optics (72 atoms, 48 k-points, 284 empty bands, spin-polarised): 75 min on 32 vCPUs (AMD EPYC).", "r²SCAN+U single point with independent-particle optics (72 atoms, 48 k-points, 1 k-point for the optics, 189 empty bands, spin-polarised): 5.6 min on 16 vCPUs (AMD EPYC).", "Together these used 43 vCPU-hours."]}}